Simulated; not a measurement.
{"formula": "CaCo2P2", "space_group": "I4/mmm", "property": "relaxed structure and formation energy", "method": {"name": "r²SCAN", "program": "dft", "known_error": "On magnetic metals in our tests, it missed measured formation enthalpies by 0.08 eV per atom and volumes by 2% on average. Its competing phases and elements may have used any of our builds. Put on one zero, their energies agreed within 0.13 meV per atom in nine of ten, but about one magnetic run in fifty ended in another state."}, "notes": ["A learned potential took the relaxation's first steps, and DFT finished it. No distortion of lower symmetry was looked for, except any that an order of spins or orbitals brings, so the crystal may be unstable against one.", "The hull is built from a list of measured and predicted phases of these elements, in the same method. Most of those were relaxed by a learned potential and then loosely by DFT, which in a few left the potential's cell as it was.", "In our tests the cohesive energies of 22 transition metals missed by 0.4 eV per atom on average, and a compound carries its elements' errors in proportion.", "The states at the Fermi level are averaged over about 0.1 eV.", "The formation energy is relative to fcc Ca, ferromagnetic fcc Co (lower in r²SCAN than its usual form) and black P (measured enthalpies usually start from red P or else from white P, which lies higher).", "r²SCAN puts the magnetic metals Cr, Fe and Co too low in energy beside many of their compounds, so one that has been made can seem unstable, most of all where that element is among its competing phases. In our tests, the formation energies of CoSb, Co₂P, Zr₂Co, HfCo₂, FeGe, FeSi and Cr₃Si lay about 0.1 to 0.2 eV per atom above measured ones, but those of Pt's alloys with Cr or Fe (CrPt₃, FePt, FePt₃ and Fe₃Pt) lay about as far below.", "r²SCAN can give a metal moments that are too large, or that the real one lacks, and can choose the wrong order."], "values": {"formation_energy_eV_per_atom": -0.858, "energy_above_hull_meV_per_atom": 0, "cohesive_energy_eV_per_atom": 4.52, "band_gap_eV": 0.0, "states_at_fermi_level_per_eV_per_atom": 0.44, "unenhanced_sommerfeld_coefficient_mJ_per_K2_per_mol_of_atoms": 1.03, "density_g_per_cm3": 5.2, "volume_Å3_per_atom": 14.05, "magnetic_order": "ferromagnetic", "kind_of_order_is_decided_in_this_method": true, "net_moment_μB_per_formula_unit": 1.41, "dimensions_of_bonding": 3, "is_polar": false, "nearest_neighbours_Å": {"Co–P": 2.22, "Ca–P": 3.0}, "neighbours": {"Ca": "8 P at 3.00 Å [2 more P at 3.49 Å]", "Co": "4 P at 2.22 Å and 4 Co at 2.72 Å [CoP₄ tetrahedron, angles 104 to 120°]", "P": "4 Co at 2.22 Å, 1 P at 2.55 Å and 4 Ca at 3.00 Å"}, "shortest_distances_of_other_pairs_Å": {"Ca–Co": 3.06, "Ca–Ca": 3.84}, "lowest_mixture_of_other_formulas": [{"formula": "Ca2Co6P5", "space_group": "I4/mmm", "share_of_atoms": 0.867, "formation_energy_eV_per_atom": -0.744, "structure_is_from": "OQMD"}, {"formula": "CaP", "space_group": "P-62m", "share_of_atoms": 0.133, "formation_energy_eV_per_atom": -1.283, "structure_is_from": "the Materials Project"}], "energy_above_that_mixture_meV_per_atom": -42}, "structure": {"cell": {"a": 3.84, "c": 9.527}, "sites": [["Ca", "2a", 0, 0, 0], ["Co", "4d", 0, 0.5, 0.25], ["P", "4e", 0, 0, 0.366]], "relaxed_in": "r²SCAN", "before_relaxation": {"source": "a calculated one from the Materials Project", "space_group": "I4/mmm", "cell": {"a": 3.846, "c": 9.52}, "sites": [["Ca", "2a", 0, 0, 0], ["Co", "4d", 0, 0.5, 0.25], ["P", "4e", 0, 0, 0.3657]]}}, "measured": ["The measured magnetic order is antiferromagnetic, in an A-type pattern, by neutron diffraction, on a powder, at low temperature (quoted by Higa et al., arXiv:1811.03719, 2018).", "The measured ordered moment of its Co atoms is 0.32 μB, by neutron diffraction, on a powder (Reehuis et al., Journal of Alloys and Compounds, 1998).", "The measured Néel temperature is 113 K, by magnetic susceptibility and neutron diffraction, on a powder (Reehuis et al., Journal of Alloys and Compounds, 1998).", "The measured direction of the moments is in the basal plane, by neutron diffraction, on a powder (Reehuis et al., Journal of Alloys and Compounds, 1998).", "The measured hyperfine field of its Co atoms is 2 T, at 4.2 K, by zero-field nuclear magnetic resonance, on a single crystal (Higa et al., arXiv:1811.03719, 2018).", "The measured hyperfine field of its P atoms is 1.4 T, at 4.2 K, by zero-field nuclear magnetic resonance, on a single crystal (Higa et al., arXiv:1811.03719, 2018).", "A real order can be non-collinear, or repeat over a longer distance than any of the few arrangements that are calculated.", "An ordered moment that is measured by neutrons includes the orbital part, and in an antiferromagnet is lowered by zero-point fluctuations of the spins, while a calculated one is the spin within a sphere."], "notes_on_the_results": {"notes": ["Through its 8 P, Ca shares faces with 4 Ca, edges with 4 Ca and 8 Co, and corners with 16 Co. Through its 4 P, Co shares edges with 4 Ca and 4 Co, and corners with 8 Ca and 4 Co (Co–P–Co 120°).", "Learned potentials relaxed some other structures of this formula and put them higher, and DFT didn't calculate them. The nearest is in space group P3_221, and is estimated to lie about 65 meV per atom higher.", "The relaxed crystal is itself among the listed phases, one from the Materials Project, and the Materials Project or the COD lists a sample in its space group."]}, "run_times": {"relaxation_and_ground_state": ["r²SCAN single point, 10 runs: from 3 s (5 atoms, 600 k-points, light settings) to 12 s (5 atoms, 1,568 k-points, spin-polarised) on 4 vCPUs, summing to 78 s.", "r²SCAN single point, 5 runs (spin-polarised): from 6 s (10 atoms, 300 k-points, light settings) to 20 s (20 atoms, 256 k-points, light settings) on 16 vCPUs (AMD EPYC), summing to 59 s.", "r²SCAN relaxation (5 atoms, 512 k-points, spin-polarised, 5 steps): 14 s on 4 vCPUs (Intel Xeon).", "r²SCAN relaxation, 2 runs (spin-polarised): 6 s (5 atoms, 1,600 k-points, 4 steps) and 14 s (10 atoms, 256 k-points, 6 steps) on 16 vCPUs (AMD EPYC).", "r²SCAN single point (5 atoms, 600 k-points, spin-polarised, light settings): 22 s on 4 vCPUs (Intel Xeon).", "r²SCAN single point with band energies (5 atoms, 1,568 k-points, bands at 284 k-points, spin-polarised): 10 s on 16 vCPUs (AMD EPYC).", "Together these used 31 vCPU-minutes."]}}